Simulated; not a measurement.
{"formula": "NaZnF4", "space_group": "P2_1/c", "property": "electric field gradients and quadrupole couplings", "method": {"name": "r²SCAN", "program": "dft", "known_error": "In our tests on 74 crystals, none a known magnet or with a U, 83 quadrupole couplings lay typically 10% from the measured ones, but small ones can be far off, and in four salts with nearly degenerate d orbitals Fe's Mössbauer splittings were mostly 1.6 to 3 times too large."}, "notes": ["The gradients are for atoms at rest. Vzz is the tensor's principal value of largest size. A coupling is the size of eQVzz/h, for the isotope's tabulated quadrupole moment Q (Stone, IAEA, INDC(NDS)-0833, 2021). A site's number counts its element's sites in the structure's order.", "The gradients are those of the magnetic state, whose order, uneven filling of the orbitals or slight distortion can give a site a gradient or an asymmetry that the structure's symmetry forbids. Where it makes a site's atoms differ, the largest is given. An NQR line leaves out the hyperfine field of that order, which would split it.", "The remaining notes are on the crystal's structure and ground state.", "r²SCAN can choose the wrong magnetic order, or give one to a crystal that really has none."], "values": {"sites": {"Na": {"Vzz_1e21_V_per_m2": 1.11, "asymmetry": 0.49, "Vzz_axis": "at 87° to its shortest bond (to F)", "isotope": "23Na", "quadrupole_coupling_size_MHz": 2.8, "highest_NQR_line_MHz": 1.45}, "Zn": {"Vzz_1e21_V_per_m2": -4.02, "asymmetry": 0.21, "isotope": "67Zn", "quadrupole_coupling_size_MHz": 11.9, "highest_NQR_line_MHz": 3.53}, "F1": {"Vzz_1e21_V_per_m2": 17.6, "asymmetry": 0.18}, "F2": {"Vzz_1e21_V_per_m2": 17.1, "asymmetry": 0.23}}}, "structure": {"cell": {"a": 5.657, "b": 4.902, "c": 5.698, "beta": 107.35}, "sites": [["Na", "2a", 0, 0, 0], ["Zn", "2d", 0.5, 0, 0.5], ["F", "4e", 0.1852, 0.1408, 0.3901], ["F", "4e", 0.3832, 0.7255, 0.6681]], "relaxed_in": "r²SCAN", "starting_structure": "a calculated one from the Alexandria database"}, "ground_state": {"method": "r²SCAN", "program": "dft", "energy_above_hull_meV_per_atom": 19, "magnetic_order": "ferromagnetic"}, "notes_on_the_results": {"notes": ["The remaining notes are on the crystal's structure and ground state.", "At its size, the gap in r²SCAN is typically 20 to 40% too narrow, by our tests, and can be under half the real one."]}, "run_times": {"this_property": ["r²SCAN single point with electric field gradients (12 atoms, 280 k-points, spin-polarised): 19 s on 16 vCPUs (Intel Xeon)."]}}